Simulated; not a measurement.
{"formula": "AlNbO4", "space_group": "C2/m", "property": "point defect", "of": {"defect": "Tb on Nb's site"}, "method": {"name": "r²SCAN supercell at one k-point, searched from several starting structures in PBEsol, corrected for its size, and set against HSE06's band edges, with the 4f electrons of Tb held in the core, as many as Tb³⁺ has", "program": "VASP 6.6.1, with our DFT code for the band edges and the permittivity, and pydefect 0.10.1 for the correction", "known_error": "This sort of defect wasn't checked systematically, but donors' levels deeper than 0.1 eV were 0.4 eV from measured ones on average, and anion vacancies' 0.6 eV; any level at which the 4f shell of Tb gains or loses an electron is missing, and so is any charge that needs one; formation energies were 0.5 eV off for Schottky and Frenkel pairs, nearly all in halides, and a like calculation of neutral oxygen vacancies was 0.8 eV off."}, "notes": ["Charges from +4 to −2 were calculated, in a supercell of 96 atoms whose images lie 9.9 Å apart. There, at one mean-value k-point, away from Γ, VASP relaxed 25 defect structures with PBEsol, and then, with r²SCAN, the best at each charge that the defect held. A relaxation stops, often at its first step in the second functional, once it is predicted to gain under 4 meV more in the first or 8 meV in the second, and that gain is counted. One that runs out of steps may have up to 50 meV left. The size correction (after Kumagai and Oba) uses a static permittivity of 9.6 to 15.5 by axis.", "The remaining notes are on the crystal's structure and ground state.", "In a wide-gap oxide of Ti, V, Nb, Ta, Mo or W, the gap in r²SCAN is typically 0 to 15% below the measured edge of absorption, by our tests."], "caution": "Some of these results are doubtful; see the notes after them.", "values": {"stable_charges": null, "transition_levels": null}, "structure": {"cell": {"a": 12.135, "b": 3.766, "c": 6.482, "beta": 107.77}, "sites": [["Al", "4i", 0.2021, 0, 0.3235], ["Nb", "4i", 0.1047, 0, 0.7369], ["O", "4i", 0.0572, 0, 0.3624], ["O", "4i", 0.1409, 0, 0.0265], ["O", "4i", 0.2631, 0, 0.6418], ["O", "4i", 0.3575, 0, 0.2964]], "relaxed_in": "r²SCAN", "starting_structure": "a calculated one from the Materials Project"}, "ground_state": {"method": "r²SCAN", "program": "our DFT code", "energy_above_hull_meV_per_atom": 0, "magnetic_order": "none"}, "notes_on_the_results": {"notes": ["The band edges are HSE06's, by our DFT code, 5.1 eV apart. Aligned by the mean electrostatic potential, HSE06's valence-band top lies 0.76 eV below r²SCAN's, and its conduction-band bottom 0.36 eV above r²SCAN's, whose gap is 4.00 eV with the supercell's settings. Unless it is said below, a deep level stays put while those edges move, so its depth changes by that edge's shift.", "The defect's levels aren't settled, since at a charge of −1 a run didn't finish or didn't settle.", "The study goes on without counting those runs of the defect, so none of the numbers below is settled. As the Fermi level rises through the gap, the defect's charge goes from +3 to +2, then +1, then 0, then −1, then −2. (+3/+2) lies 0.79 eV above the valence-band top and 4.33 eV below the conduction-band bottom. (+2/+1) lies 0.94 eV above the valence-band top and 4.18 eV below the conduction-band bottom. (+1/0) lies 1.47 eV above the valence-band top and 3.65 eV below the conduction-band bottom. (0/−1) isn't settled: it comes out 1.47 eV above the valence-band top and 3.65 eV below the conduction-band bottom, but would move towards the trapped hole's level by as much as that one is too deep. The crossing (0/−2) doesn't depend on that, and lies 2.20 eV above the valence-band top. (−1/−2) lies 2.93 eV above the valence-band top and 2.19 eV below the conduction-band bottom: its hole traps itself on a single O (one with 1 Al and 1 Tb neighbours). That comes from the closed shell's own orbital, counted from the band edge, which avoids the self-interaction that spreads such a carrier. This level moves with that edge, so HSE06's shift is no part of its depth.", "At a charge of −2, it has 5 O at 1.97 to 2.40 Å, where Nb had 5 O at 1.79 to 2.19 Å. At a charge of 0, it has 6 O at 2.06 to 2.44 Å, where Nb had 6 O at 1.79 to 2.32 Å, and one O atom has moved 0.9 Å away from the defect's site. At a charge of +1, with one unpaired electron and 92% of the atoms' spin on two O, it has 7 O at 2.16 to 2.56 Å, where Nb had 5 O at 1.79 to 2.19 Å, and lies 1.2 Å off the site, and one O atom has moved 1.8 Å off its site. At a charge of +2, it has 6 O at 2.12 to 2.50 Å, where Nb had 5 O at 1.79 to 2.19 Å, and lies 1.1 Å off the site, and one O atom has moved 2.2 Å off its site. At a charge of +3, with one unpaired electron and 82% of the atoms' spin on three O, it has 6 O at 2.12 to 2.44 Å, where Nb had 5 O at 1.79 to 2.19 Å, and lies 1.2 Å off the site, and one O atom has moved 2.7 Å off its site. At a charge of −1 the defect has the trapped hole. 75% of its orbital is on one O, with 10% on one Tb nearby. The O's bond to Al, of 1.68 Å, lengthens by 0.07 Å, and its bond to Tb, of 1.97 Å, lengthens by 0.15 Å. The angle between those two bonds closes from 169° to 158°.", "Formation energy, not settled: 3.40 eV with the Fermi level in mid-gap (1.30 eV at the valence-band top and −1.34 eV at the conduction-band bottom), under the conditions of growth that favour the defect most, with chemical potentials, counted from the elements at 0 K, of −8.94 eV for Tb and −7.52 eV for Nb, in equilibrium with O₂ gas at 1000 K and 1 bar, solid Al₂O₃ from the Materials Project and solid TbNbO₄ from the Materials Project. Where the energy is below zero, the defect would form until it had moved the Fermi level.", "At a charge of −1 the defect can capture an electron from the conduction-band bottom, which frees 2.19 eV. Its luminescence isn't settled, since its levels aren't, so these numbers are only for information. The atoms then move, by 1.6 amu^½ Å in mass-weighted distance, and give 0.96 eV to phonons, so the emission peaks at 1.23 eV. Of that relaxation, 0.29 eV is the correction for the cell's size, mostly for the ions' polarisation beyond it. The motion and its forces are only those within the cell. By the forces that set off that motion, the phonons' mean energy is 68 meV, and so the Huang–Rhys factor is 14. That makes the band 0.60 eV wide at half its height in the cold, and 0.65 eV at 300 K. The two states' parabolas cross 0.39 eV up, which is the classical barrier to capture without light. Any error in HSE06's gap passes into these energies.", "At a charge of −1 at least one starting structure didn't settle, or rearranged the whole cell, and is left out. The 4f electrons of Tb are held in the core, so any band edge, level or trapping that they would bring is left out.", "These further numbers aren't settled. A state at a charge of +4 isn't counted, since this method can't put a further, loosely held hole on the same footing as the trapped first one. If it is counted, then by r²SCAN's own states, at +4, +3, +2, +1, 0, −1 and −2, without the trapped one, (+4/+3) lies 0.20 eV above the valence-band top.", "This Tb has no valence electron left to give once the defect's charge is −2, so at 0 and +2 the further holes are on the host's atoms, some of which may have formed a new bond. Only the nearest neighbours are listed, so longer bonds may be left out."]}, "run_times": {"this_property": ["Our DFT code, r²SCAN single point (12 atoms, 72 k-points): 6 s on 4 vCPUs (AMD EPYC).", "Our DFT code, HSE06 single point with band energies (12 atoms, 36 k-points, bands at 6 k-points): 28 s on 16 vCPUs (AMD EPYC).", "Our DFT code, r²SCAN single point with band energies (12 atoms, 128 k-points, bands at 4 k-points): 8 s on 4 vCPUs (AMD EPYC).", "Our DFT code, r²SCAN DFPT Γ-point phonons, permittivity and Born charges with their ground state (12 atoms, 72 k-points, further k-points of its own for the field's response): 14 s on 16 vCPUs (AMD EPYC).", "pydefect, finite-size charge corrections, 32 runs: 2 to 10 s each on 4 vCPUs, summing to 1.7 min.", "Its runs, timed or not, include those on the perfect crystal, and any on an element, but not those behind its hull of competing phases."]}}